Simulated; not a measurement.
{"formula": "Ba2Bi2S5", "space_group": "C2/m", "property": "orbital make-up of the electronic states", "method": {"name": "r²SCAN+rVV10, with Löwdin's projections of the states", "program": "our DFT code", "known_error": "In our tests on 61 crystals, our DFT code and VASP agreed within 0.05 eV on a centre and 1 point on a share nine times in ten, but another choice of orbitals often changes a share by 10 to 60% of itself, and typically moves a centre by 0.1 eV, or by 0.3 for an early metal's d and 0.7 for a metal's p."}, "notes": ["Our DFT code projects the states on free atoms' orbitals, made orthogonal by Löwdin's method, and our own script averages over energy, so counts and shares are approximate.", "A shell's centre is the mean energy of the middle 80% of its filled states, over all its element's atoms, and its marks are the means around their 10% and 90% points. Its count includes its share of the bonds, so a formally empty shell has one too.", "Energies are from the valence-band top, and states are counted down to −17 eV. A shell may have gaps between its marks, so its centre is a mean and needn't be a level. Weight in a distant band can pull a mark far out, and the centre too.", "The shares of the highest filled and the lowest empty state are means over any states that are degenerate with them. Those within 0.3 eV can differ, since a flatter band nearby can outweigh that state.", "The rest of the states lies in shells that aren't named, such as most elements' outer s, or in no orbital, as between the atoms. Most metals' empty p shells aren't projected on, so their neighbours' counts and shares take in part of that weight.", "The empty d shell of Ba is projected on for the shares, and not for the counts.", "The d shell of Ba is wide enough to take in part of the neighbours' states, so its weight in the filled states can be too high.", "These states are calculated without spin–orbit coupling, which would split Ba 5p and Bi 6p.", "The remaining notes are on the crystal's structure and ground state.", "Without spin–orbit coupling, the gap in r²SCAN+rVV10 of a compound of Pb, Bi or Po can be far wider than the real one, as it is in PbTe and Bi₂Te₃.", "With spin–orbit coupling a gap in r²SCAN+rVV10 is usually too narrow, so it needn't be nearer the real one than the gap without."], "values": {"filled_shells": {"Ba 5p": {"electrons_per_atom": 6.0, "centre_eV": -12.58, "lower_mark_eV": -13.4, "upper_mark_eV": -11.6}, "Bi 6s": {"electrons_per_atom": 2.0, "centre_eV": -10.03, "lower_mark_eV": -13.5, "upper_mark_eV": -2.9}, "Bi 6p": {"electrons_per_atom": 2.2, "centre_eV": null, "lower_mark_eV": null, "upper_mark_eV": -2.0}, "S 3p": {"electrons_per_atom": 5.0, "centre_eV": -2.02, "lower_mark_eV": -4.3, "upper_mark_eV": -0.7}}, "shares_within_0.3_eV_of_the_valence_band_top_percent": {"S 3p": 80, "Bi 6s": 11, "Ba 5d": 5, "Bi 6p": 2, "the rest": 2}, "shares_within_0.3_eV_of_the_conduction_band_bottom_percent": {"Bi 6p": 56, "S 3p": 14, "Ba 5d": 14, "the rest": 15}, "shares_of_the_highest_filled_state_percent": {"S 3p": 78, "Bi 6s": 13, "Ba 5d": 6, "the rest": 2}, "shares_of_the_lowest_empty_state_percent": {"Bi 6p": 62, "Ba 5d": 16, "S 3p": 13, "the rest": 10}}, "structure": {"cell": {"a": 14.515, "b": 5.364, "c": 8.436, "beta": 125.01}, "sites": [["Ba", "4i", 0.3808, 0, 0.7336], ["Bi", "4i", 0.1113, 0, 0.8082], ["S", "2a", 0, 0, 0], ["S", "4i", 0.122, 0, 0.492], ["S", "4i", 0.3553, 0, 0.0918]], "relaxed_in": "r²SCAN+rVV10", "starting_structure": "a calculated one from the Alexandria database"}, "ground_state": {"method": "r²SCAN+rVV10", "program": "our DFT code", "energy_above_hull_meV_per_atom": 90, "magnetic_order": "none"}, "notes_on_the_results": {"notes": ["Part of Bi 6p lies far down, among the s bands, which pull its lower mark down to −12.2 eV, and can pull its centre too, which comes out at −4.45 eV, so neither is given as a value.", "The highest energy at which Ba 5p holds most of the states is −12.15 eV, with no empty range between that and the next filled states."]}, "run_times": {"this_property": ["Our DFT code, r²SCAN+rVV10 single point with density of states, 2 runs (9 atoms, 6×6×6 k-mesh, 12×12×12 k-mesh for the density of states): 42 to 46 s each on 16 vCPUs (AMD EPYC).", "Of these, the runs added for the analysis of the shells (methods run: r²SCAN+rVV10) used 11 vCPU-minutes.", "Of these, the runs added for the analysis of the band edges (methods run: r²SCAN+rVV10) used 12 vCPU-minutes.", "A calculation may also rest on runs that weren't added for it."]}}